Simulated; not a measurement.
{"material": "amorphous SiO₂/largely crystalline HfO₂ with an oxide layer of 50% Ta and 50% V", "family": "dipole layers between amorphous silica and largely crystalline hafnia", "design": {"dopant": "Ta", "codopant": "V", "share": 50}, "added_cations_1e14_per_cm2": {"Ta": 3.63, "V": 3.63}, "method": "Learned potentials made this structure. NEP89 quenched the two films, and PET-MAD relaxed them, and then, with every mass set to 25 u, melted the middle of the stack at 5000 K, held it at 3200 K for 4.5 ps, cooled it to 1400 K in 9 ps and then to 100 K, and relaxed it. r²SCAN at 500 eV (PAW, Γ point, dipole correction) then relaxed it for up to 12 steps, towards 0.12 eV/Å. Atoms tagged 0 stayed where the potentials put them, and those tagged 2 moved as one body. The undoped stacks' and crystalline oxides' values were calculated beforehand in the DFT code, with the same PAW files. A threshold shift is the vacuum step of a blank, which is the same stack with a layer of HfO₂, less this stack's.", "check_against_measurements": "This method missed its check: for six elements, differences between mean shifts were 0.32 V off, where 0.25 was allowed and predicting no change gives 0.44. That supports a large change's direction, and not its size. The other quantities are unchecked. No measured shift was compared for V.", "limits": "There is no silicon channel, gate metal or fixed charge, and the layer was put at the interface by hand. The potentials have no explicit long-range electrostatics. PET-MAD's energies favour large dipoles more than r²SCAN's do, so it probably exaggerates differences between layers. The slab's free faces can set its gap. The melt's height is fixed by an assumed volume for each oxide, which the added thickness mostly repeats.", "note": "This is one small glass. Its step scatters from glass to glass by 0.6 to 1.2 V, depending on the layer, so only the mean of many is a prediction. A state's shares are as the DFT code divides it among the atoms, and another division would give other shares.", "zero_of_the_shifts": "The blank only adds HfO₂ to HfO₂, which should shift nothing, yet its vacuum step lies 0.26 ± 0.05 V from that of the stack with no layer, for an unknown cause. So the zero of these shifts is unsure by about that much, and those from the blank were mostly more negative than the measured ones.", "threshold_shift_of_all_cells_V": {"mean": -0.324, "standard_error": 0.056, "cells": 124, "mean_from_the_stack_with_no_layer": -0.07}, "r2SCAN": {"vacuum_step_hafnia_less_silica_eV": -1.258, "slab_gap_eV": 1.934, "highest_filled_state_shares": {"O": 0.95, "Si": 0.0, "Hf": 0.05, "V": 0.0, "Ta": 0.0}, "lowest_empty_state_shares": {"O": 0.23, "Si": 0.0, "Hf": 0.03, "V": 0.73, "Ta": 0.01}, "threshold_shift_V": -0.313, "largest_force_left_eV_per_angstrom": 0.064, "dopants": {"Ta": {"effective_coordination_number": 4.84, "oxygen_bond_angstrom": 1.922, "share_of_its_oxygens_on_Si": 0.32, "share_of_its_oxygens_on_Hf": 0.32}, "V": {"effective_coordination_number": 4.35, "oxygen_bond_angstrom": 1.758, "share_of_its_oxygens_on_Si": 0.06, "share_of_its_oxygens_on_Hf": 0.47}}, "Si_O_Si_bridges": 44, "oxygens_on_one_Si": 8, "O_O_bonds": 0}, "structure_from_the_learned_potentials": {"cell_angstrom": [10.5, 10.5, 30.0], "elements": "O Si Si O O Si Si O O Si O O O O O O Si Si O O O O O Si O O O O O Si O O Si Si Si O O O O O Si O Si O O Si O Si O O O O O O Si Si Si O Si O Si O O O O O Si Si Si O O O O O O O Hf O O Hf Hf O Hf O Hf O O Hf O O O Hf O O Hf O Hf O O Hf O O O O Hf O O O Hf Hf O O O Hf O Hf O Hf O O O Hf O Hf O Hf O O O Hf O O Hf O O Hf O Hf O O O Hf O O O O O V Ta O O O O Ta Ta O O O O O O O O V V Ta O O O O O V", "tags": "0111011010010010000011001111000001011000110100110100011000110100110110001221211212112121121222211112112222122112222121112112211212111221221121221111111111111111111111111111", "positions_angstrom": [[3.617, 1.126, 7.442], [10.112, 2.801, 11.165], [6.493, 1.467, 10.853], [7.581, 0.711, 9.954], [2.63, 7.328, 5.616], [3.785, 4.903, 12.312], [1.516, 6.746, 11.256], [6.095, 4.151, 5.853], [6.88, 1.577, 12.415], [1.507, 3.139, 6.239], [9.418, 0.23, 6.07], [1.772, 7.867, 10.102], [2.141, 4.634, 6.0], [0.182, 6.115, 6.062], [6.207, 2.917, 10.205], [10.441, 2.784, 5.906], [6.279, 2.517, 6.043], [1.749, 6.162, 6.392], [7.219, 9.412, 6.921], [8.988, 1.961, 7.993], [2.745, 5.64, 11.257], [9.136, 2.905, 12.469], [2.459, 2.173, 5.342], [8.832, 9.543, 7.022], [3.413, 5.635, 13.745], [2.923, 0.671, 12.141], [3.966, 8.958, 10.67], [1.11, 2.77, 11.77], [9.32, 8.074, 6.626], [2.61, 7.685, 8.711], [4.846, 8.746, 6.383], [6.202, 2.205, 7.642], [6.778, 5.261, 6.843], [4.174, 10.213, 11.697], [9.443, 6.507, 6.998], [10.006, 1.392, 10.349], [7.301, 6.508, 13.182], [1.699, 2.822, 7.834], [9.465, 6.393, 8.629], [7.808, 2.2, 5.591], [4.125, 9.513, 14.53], [5.814, 7.296, 11.194], [3.26, 8.761, 6.159], [7.877, 5.701, 10.767], [5.09, 1.649, 5.326], [9.194, 1.832, 6.368], [2.76, 1.819, 9.959], [2.582, 2.154, 11.534], [9.324, 9.931, 8.521], [5.406, 5.006, 12.026], [3.969, 6.852, 9.025], [2.619, 8.9, 7.637], [6.53, 4.688, 8.343], [4.844, 9.655, 13.068], [6.644, 6.05, 11.781], [3.077, 2.262, 8.47], [6.088, 8.315, 7.289], [6.265, 6.781, 6.798], [9.364, 5.585, 10.082], [9.743, 3.99, 10.101], [3.602, 1.123, 5.812], [2.553, 9.21, 14.221], [8.343, 5.433, 6.499], [1.749, 6.509, 7.999], [5.149, 0.625, 10.808], [0.007, 6.212, 11.043], [5.746, 3.326, 8.72], [8.998, 0.875, 9.203], [4.926, 7.823, 9.992], [5.972, 8.356, 8.922], [3.092, 10.142, 5.309], [4.138, 3.494, 8.57], [6.94, 7.537, 15.845], [0.325, 7.947, 22.668], [0.374, 9.698, 24.622], [6.678, 9.613, 20.714], [1.74, 9.696, 23.147], [1.546, 9.641, 20.854], [8.606, 7.869, 19.162], [6.988, 2.689, 23.166], [8.195, 9.868, 19.141], [5.577, 0.944, 22.677], [8.042, 2.813, 19.331], [2.433, 9.516, 17.743], [9.58, 4.44, 24.258], [6.643, 6.239, 21.111], [8.432, 9.694, 24.688], [0.09, 4.517, 20.553], [1.451, 4.316, 19.048], [8.1, 4.439, 22.879], [0.956, 7.158, 18.623], [6.988, 6.19, 23.166], [3.175, 9.694, 24.682], [8.434, 6.194, 24.688], [1.739, 2.695, 23.145], [3.947, 0.856, 19.028], [10.44, 7.937, 20.404], [9.496, 2.767, 20.825], [3.344, 8.171, 19.548], [6.992, 9.691, 23.161], [7.992, 10.119, 16.981], [3.906, 4.305, 19.011], [5.618, 2.69, 24.638], [5.573, 4.439, 22.679], [1.738, 6.196, 23.147], [2.854, 7.947, 22.863], [6.055, 7.175, 18.848], [8.103, 7.941, 22.874], [9.578, 7.942, 24.257], [5.232, 4.404, 20.588], [9.185, 1.128, 19.03], [5.574, 7.935, 22.679], [8.433, 2.689, 24.691], [9.581, 0.943, 24.256], [5.619, 6.188, 24.638], [0.061, 0.983, 20.546], [0.323, 4.445, 22.666], [2.731, 2.669, 19.474], [10.316, 9.372, 18.539], [7.116, 0.911, 15.067], [0.376, 2.696, 24.623], [2.713, 6.024, 19.196], [7.849, 3.126, 17.215], [4.322, 4.444, 24.26], [5.618, 9.692, 24.629], [7.852, 6.074, 19.525], [9.432, 9.75, 20.851], [2.857, 0.944, 22.861], [6.766, 2.57, 20.998], [4.322, 7.943, 24.26], [9.404, 6.241, 20.894], [6.636, 4.396, 19.216], [5.443, 0.946, 20.513], [2.853, 4.448, 22.864], [0.374, 6.194, 24.624], [5.989, 0.557, 16.759], [0.328, 0.949, 22.666], [4.323, 0.942, 24.258], [6.637, 1.009, 18.81], [1.494, 2.725, 21.062], [8.105, 0.942, 22.871], [5.153, 7.928, 20.604], [3.176, 2.695, 24.674], [3.176, 6.197, 24.679], [9.308, 6.66, 15.062], [3.659, 6.659, 17.456], [4.133, 6.143, 20.733], [6.549, 3.76, 16.37], [5.344, 7.343, 17.035], [1.421, 7.226, 15.829], [5.362, 2.576, 16.65], [10.377, 9.608, 15.948], [1.565, 0.976, 19.197], [0.942, 8.579, 17.298], [2.528, 7.282, 14.374], [9.144, 4.552, 19.068], [6.04, 5.349, 16.698], [4.206, 2.614, 20.868], [4.368, 7.942, 15.126], [1.445, 6.236, 20.956], [4.162, 9.847, 20.914], [4.476, 0.196, 15.504], [8.432, 9.153, 14.231], [8.012, 7.395, 14.536], [2.862, 9.919, 19.593], [7.958, 2.173, 13.83], [7.172, 3.654, 14.647], [3.552, 3.291, 12.183], [1.508, 7.317, 12.782], [9.499, 1.252, 14.632], [5.443, 9.188, 17.417], [8.906, 10.294, 15.44]]}, "structure_after_r2SCAN": {"cell_angstrom": [10.5, 10.5, 30.0], "elements": "O Si Si O O Si Si O O Si O O O O O O Si Si O O O O O Si O O O O O Si O O Si Si Si O O O O O Si O Si O O Si O Si O O O O O O Si Si Si O Si O Si O O O O O Si Si Si O O O O O O O Hf O O Hf Hf O Hf O Hf O O Hf O O O Hf O O Hf O Hf O O Hf O O O O Hf O O O Hf Hf O O O Hf O Hf O Hf O O O Hf O Hf O Hf O O O Hf O O Hf O O Hf O Hf O O O Hf O O O O O V Ta O O O O Ta Ta O O O O O O O O V V Ta O O O O O V", "tags": "0111011010010010000011001111000001011000110100110100011000110100110110001221211212112121121222211112112222122112222121112112211212111221221121221111111111111111111111111111", "positions_angstrom": [[3.617, 1.126, 7.442], [10.214, 2.771, 11.102], [6.514, 1.448, 10.84], [7.646, 0.717, 9.984], [2.63, 7.328, 5.616], [3.892, 4.799, 12.216], [1.608, 6.695, 11.263], [6.095, 4.151, 5.853], [6.894, 1.543, 12.401], [1.507, 3.139, 6.239], [9.418, 0.23, 6.07], [1.805, 7.84, 10.119], [2.141, 4.634, 6.0], [0.182, 6.115, 6.062], [6.22, 2.892, 10.189], [10.441, 2.784, 5.906], [6.279, 2.517, 6.043], [1.749, 6.162, 6.392], [7.219, 9.412, 6.921], [8.988, 1.961, 7.993], [2.811, 5.554, 11.21], [9.204, 2.831, 12.37], [2.459, 2.173, 5.342], [8.832, 9.543, 7.022], [3.616, 5.505, 13.669], [2.965, 0.605, 12.137], [3.995, 8.905, 10.701], [1.188, 2.737, 11.759], [9.32, 8.074, 6.626], [2.61, 7.685, 8.711], [4.846, 8.746, 6.383], [6.202, 2.205, 7.642], [6.778, 5.261, 6.843], [4.235, 10.179, 11.689], [9.443, 6.507, 6.998], [10.116, 1.372, 10.278], [7.33, 6.409, 13.119], [1.699, 2.822, 7.834], [9.465, 6.393, 8.629], [7.808, 2.2, 5.591], [4.383, 9.412, 14.53], [5.857, 7.226, 11.153], [3.26, 8.761, 6.159], [7.958, 5.649, 10.721], [5.09, 1.649, 5.326], [9.194, 1.832, 6.368], [2.781, 1.751, 9.938], [2.637, 2.08, 11.513], [9.324, 9.931, 8.521], [5.493, 4.901, 11.879], [3.969, 6.852, 9.025], [2.619, 8.9, 7.637], [6.53, 4.688, 8.343], [4.966, 9.64, 13.024], [6.705, 5.974, 11.7], [3.077, 2.262, 8.47], [6.088, 8.315, 7.289], [6.265, 6.781, 6.798], [9.454, 5.568, 10.069], [9.873, 3.983, 10.059], [3.602, 1.123, 5.812], [2.79, 9.088, 14.366], [8.343, 5.433, 6.499], [1.749, 6.509, 7.999], [5.181, 0.586, 10.763], [0.081, 6.193, 11.064], [5.746, 3.326, 8.72], [9.036, 0.874, 9.195], [4.946, 7.793, 9.989], [5.972, 8.356, 8.922], [3.092, 10.142, 5.309], [4.138, 3.494, 8.57], [7.449, 7.354, 15.775], [0.864, 7.771, 22.438], [0.913, 9.522, 24.393], [7.19, 9.436, 20.511], [2.279, 9.521, 22.918], [2.06, 9.456, 20.63], [9.118, 7.703, 18.907], [7.528, 2.514, 22.936], [8.706, 9.695, 18.945], [6.116, 0.769, 22.448], [8.579, 2.632, 19.127], [2.916, 9.342, 17.528], [10.119, 4.265, 24.028], [7.176, 6.036, 20.87], [8.971, 9.518, 24.458], [0.609, 4.339, 20.329], [1.972, 4.161, 18.83], [8.639, 4.264, 22.65], [1.444, 7.041, 18.457], [7.528, 6.015, 22.936], [3.714, 9.519, 24.452], [8.973, 6.018, 24.458], [2.278, 2.52, 22.915], [4.52, 0.665, 18.745], [10.951, 7.768, 20.22], [10.034, 2.584, 20.612], [3.869, 8.006, 19.331], [7.531, 9.516, 22.932], [8.419, 9.967, 16.809], [4.428, 4.173, 18.807], [6.158, 2.514, 24.408], [6.112, 4.264, 22.45], [2.277, 6.021, 22.918], [3.394, 7.771, 22.634], [6.518, 6.982, 18.649], [8.642, 7.766, 22.644], [10.118, 7.767, 24.028], [5.77, 4.254, 20.357], [9.718, 0.957, 18.819], [6.113, 7.76, 22.449], [8.972, 2.514, 24.461], [10.12, 0.768, 24.027], [6.158, 6.012, 24.409], [0.598, 0.78, 20.318], [0.862, 4.269, 22.436], [3.27, 2.525, 19.23], [10.821, 9.277, 18.37], [7.378, 0.68, 14.932], [0.915, 2.52, 24.394], [3.217, 5.874, 19.002], [8.329, 2.914, 17.009], [4.861, 4.268, 24.03], [6.157, 9.516, 24.399], [8.375, 5.909, 19.277], [9.933, 9.576, 20.662], [3.396, 0.768, 22.632], [7.292, 2.427, 20.779], [4.861, 7.767, 24.03], [9.912, 6.066, 20.661], [7.146, 4.212, 18.937], [5.961, 0.785, 20.312], [3.392, 4.273, 22.634], [0.914, 6.018, 24.394], [6.362, 0.384, 16.687], [0.867, 0.774, 22.436], [4.862, 0.767, 24.028], [7.172, 0.85, 18.648], [2.035, 2.56, 20.816], [8.644, 0.767, 22.641], [5.652, 7.764, 20.394], [3.715, 2.519, 24.445], [3.715, 6.021, 24.449], [9.64, 6.374, 14.636], [4.077, 6.474, 17.225], [4.65, 5.98, 20.54], [6.939, 3.597, 16.344], [5.778, 7.159, 16.853], [1.687, 6.952, 15.754], [5.759, 2.43, 16.654], [10.745, 9.408, 15.756], [2.148, 0.783, 19.002], [1.385, 8.449, 17.114], [2.806, 7.147, 14.336], [9.665, 4.372, 18.845], [6.45, 5.222, 16.544], [4.733, 2.446, 20.616], [4.739, 7.822, 14.989], [1.96, 6.066, 20.743], [4.659, 9.705, 20.696], [4.774, 0.08, 15.507], [8.77, 8.953, 14.029], [8.331, 7.208, 14.33], [3.391, 9.765, 19.342], [8.113, 2.014, 13.741], [7.38, 3.498, 14.587], [3.648, 3.194, 12.12], [1.73, 7.268, 12.781], [9.738, 1.071, 14.427], [5.907, 9.003, 17.271], [9.276, 10.095, 15.24]]}, "run_times": ["melt and quench of 2 cells with the learned potential PET-MAD, 64 runs (172 atoms): 1,992 to 7,139 s each on 4 vCPUs (AMD EPYC, Intel Xeon).", "r²SCAN relaxation, 128 runs (172 atoms): 123 to 1,000 s each on 16 vCPUs (AMD EPYC, Intel Xeon).", "HSE06 single point, 4 runs (172 atoms): 624 to 1,039 s each on 16 vCPUs (AMD EPYC, Intel Xeon)."]}